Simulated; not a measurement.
{"formula": "Ag2Pt(NH3)4(C2O4)2", "space_group": "P2_1/c", "property": "orbital make-up of the electronic states", "method": {"name": "r²SCAN+rVV10, with Löwdin's projections of the states", "program": "our DFT code", "known_error": "In our tests on 61 crystals, our DFT code and VASP agreed within 0.05 eV on a centre and 1 point on a share nine times in ten, but another choice of orbitals often changes a share by 10 to 60% of itself, and typically moves a centre by 0.1 eV, or by 0.3 for an early metal's d and 0.7 for a metal's p."}, "notes": ["Our DFT code projects the states on free atoms' orbitals, made orthogonal by Löwdin's method, and our own script averages over energy, so counts and shares are approximate.", "A shell's centre is the mean energy of the middle 80% of its filled states, over all its element's atoms, and its marks are the means around their 10% and 90% points. Its count includes its share of the bonds, so a formally empty shell has one too.", "What a shell has below the lowest energy that is counted, as in the 2s bands of N, O and F, is left out, so its count can be short.", "Energies are from the valence-band top, and states are counted down to −12 eV. A shell may have gaps between its marks, so its centre is a mean and needn't be a level. Weight in a distant band can pull a mark far out, and the centre too.", "The shares of the highest filled and the lowest empty state are means over any states that are degenerate with them. Those within 0.3 eV can differ, since a flatter band nearby can outweigh that state.", "The rest of the states lies in shells that aren't named, such as most elements' outer s, or in no orbital, as between the atoms. Most metals' empty p shells aren't projected on, so their neighbours' counts and shares take in part of that weight.", "These states are calculated without spin–orbit coupling, which would split Pt 5d.", "The remaining notes are on the crystal's structure and ground state.", "r²SCAN+rVV10 puts Cu's and Ag's filled d levels too high, so such a compound's gap is typically 0.6 to 1.1 eV too narrow, and can close.", "With spin–orbit coupling a gap in r²SCAN+rVV10 is usually too narrow, so it needn't be nearer the real one than the gap without."], "caution": "The crystal's structure or ground state is in some doubt; see the notes after the results.", "values": {"filled_shells": {"Ag 4d": {"electrons_per_atom": 9.8, "centre_eV": -2.88, "lower_mark_eV": -4.5, "upper_mark_eV": -1.9}, "Pt 5d": {"electrons_per_atom": 8.4, "centre_eV": -2.22, "lower_mark_eV": -6.8, "upper_mark_eV": -0.9}, "C 2p": {"electrons_per_atom": 1.5, "centre_eV": -7.19, "lower_mark_eV": -9.4, "upper_mark_eV": -3.6}, "O 2p": {"electrons_per_atom": 4.6, "centre_eV": -5.3, "lower_mark_eV": -9.2, "upper_mark_eV": -2.3}, "N 2p": {"electrons_per_atom": 4.3, "centre_eV": -6.59, "lower_mark_eV": -8.6, "upper_mark_eV": -3.2}, "H 1s": {"electrons_per_atom": 0.4, "centre_eV": -8.01, "lower_mark_eV": -8.9, "upper_mark_eV": -6.1}}, "shares_within_0.3_eV_of_the_valence_band_top_percent": {"Pt 5d": 78, "O 2p": 9, "Ag 4d": 1, "the rest": 12}, "shares_within_0.3_eV_of_the_conduction_band_bottom_percent": {"O 2p": 47, "C 2p": 42, "H 1s": 2, "N 2p": 1, "Ag 4d": 1, "the rest": 8}, "shares_of_the_highest_filled_state_percent": {"Pt 5d": 80, "O 2p": 8, "the rest": 11}, "shares_of_the_lowest_empty_state_percent": {"O 2p": 45, "C 2p": 40, "H 1s": 3, "Ag 4d": 1, "the rest": 11}}, "structure": {"cell": {"a": 3.416, "b": 8.911, "c": 20.417, "beta": 101.66}, "sites": [["Ag", "4e", 0.4902, 0.2392, 0.165], ["Pt", "2a", 0, 0, 0], ["C", "4e", 0.0196, 0.7439, 0.5868], ["C", "4e", 0.0567, 0.104, 0.8732], ["O", "4e", 0.0219, 0.6302, 0.111], ["O", "4e", 0.0471, 0.5222, 0.4038], ["O", "4e", 0.089, 0.716, 0.528], ["O", "4e", 0.1151, 0.1161, 0.816], ["N", "4e", 0.4259, 0.1271, 0.2538], ["N", "4e", 0.4809, 0.633, 0.9217], ["H", "4e", 0.2469, 0.0948, 0.5551], ["H", "4e", 0.28, 0.1964, 0.2808], ["H", "4e", 0.2591, 0.033, 0.2405], ["H", "4e", 0.3723, 0.6952, 0.9559], ["H", "4e", 0.3164, 0.5968, 0.2148], ["H", "4e", 0.3061, 0.5401, 0.9097]], "relaxed_in": "r²SCAN+rVV10", "starting_structure": "a measured one from the Crystallography Open Database"}, "ground_state": {"method": "r²SCAN+rVV10", "program": "our DFT code", "energy_above_hull_meV_per_atom": 149, "magnetic_order": "none"}, "notes_on_the_results": {"notes": ["The remaining notes are on the crystal's structure and ground state.", "Its volume ends 6% smaller than in the measured structure from which it began. The calculation leaves out thermal and zero-point expansion.", "The ground state's band edges weren't searched for again with spin–orbit coupling, so its gap with that may be too wide."]}, "run_times": {"this_property": ["Our DFT code, r²SCAN+rVV10 single point with density of states (62 atoms, 72 k-points, 336-point k-mesh for the density of states): 4.4 min on 16 vCPUs (Intel Xeon)."]}}